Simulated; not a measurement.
{"series": "Core levels after adsorption of the compounds MMe3 on bare W(110)", "what_changes": "the central atom M", "about": "These values are gathered from the members' own records, and the series may have further members that aren't given here. A pair of members is compared in the methods that have both. The methods disagree on it if two put it in opposite orders, each by more than any stated margin, and it's otherwise too close to tell if one is within that margin. Signs are counted likewise. A percentage is null where the mean size is within the margin. Agreement between methods doesn't show that they're right.", "quantities": [{"quantity": "shift of the named atom's line from the free molecule's, in eV", "methods_and_checks": ["Plane-wave PAW DFT in VASP 6.6.1, as the difference of total energies with and without a core hole, corrected on a surface for the hole's periodic images. Each functional takes the same structure, which r²SCAN+rVV10 in our DFT code relaxed, mostly from a learned potential's proposal. Each element's binding energies are tied to one measured line, so the functionals' agreement on their size shows little, and it's their changes between members that test them. The runs have a frozen core, and on our test molecules r²SCAN's 2p shifts of Al, Si, P and S were on average 6 to 7% larger than all-electron PySCF's, by up to 0.6 eV, and some metals' were off by as large a share or more. A small shift whose initial- and final-state parts nearly cancel can be off by a larger one. A member with unlike atoms of an element gives the sort that its note names. Unless the quantity names an element, that atom can be of another element from one member to the next, as the one that binds comes first. Outside metals each face has its own zero, its vacuum level, so a change of binding energy between faces includes that of their potentials, and spectra wouldn't show it as it stands. Members can differ in their site and coverage, and their own records have the known errors."], "members": [{"member": "AlMe3", "note": "2p3/2 of Al in AlMe3, bonded to 3 C, and to 3 W of the surface; counted from free AlMe3's Al bonded to 3 C; its sort is unchecked against measurements", "r²SCAN": -2.26, "RPBE": -2.38, "PBEsol": -2.23}, {"member": "GaMe3", "note": "2p3/2 of Ga in GaMe3, bonded to 3 C, and to 3 W of the surface; counted from free GaMe3's Ga bonded to 3 C; its sort is unchecked against measurements", "r²SCAN": -2.11, "RPBE": -2.19, "PBEsol": -2.05}], "agreement": {"margin": 0.1, "all methods": {"on_each_member's_sign": {"agree": 2, "disagree": 0}, "on_each_pair's_order": {"agree": 1, "disagree": 0}}, "RPBE against r²SCAN": {"on_each_member's_sign": {"agree": 2, "disagree": 0}, "on_each_pair's_order": {"agree": 1, "disagree": 0}, "mean_difference": -0.1, "mean_absolute_difference_as_percent_of_the_mean_size": 4.6, "mean_absolute_difference_in_changes_between_members_as_percent_of_their_mean_size": 26.7}, "PBEsol against r²SCAN": {"on_each_member's_sign": {"agree": 2, "disagree": 0}, "on_each_pair's_order": {"agree": 1, "disagree": 0}, "mean_difference": 0.045, "mean_absolute_difference_as_percent_of_the_mean_size": 2.1, "mean_absolute_difference_in_changes_between_members_as_percent_of_their_mean_size": 20.0}}}, {"quantity": "C 1s binding energy from the Fermi level, in eV", "methods_and_checks": ["Plane-wave PAW DFT in VASP 6.6.1, as the difference of total energies with and without a core hole, corrected on a surface for the hole's periodic images. Each functional takes the same structure, which r²SCAN+rVV10 in our DFT code relaxed, mostly from a learned potential's proposal. Each element's binding energies are tied to one measured line, so the functionals' agreement on their size shows little, and it's their changes between members that test them. The runs have a frozen core, and on our test molecules r²SCAN's 2p shifts of Al, Si, P and S were on average 6 to 7% larger than all-electron PySCF's, by up to 0.6 eV, and some metals' were off by as large a share or more. A small shift whose initial- and final-state parts nearly cancel can be off by a larger one. A member with unlike atoms of an element gives the sort that its note names. Unless the quantity names an element, that atom can be of another element from one member to the next, as the one that binds comes first. Outside metals each face has its own zero, its vacuum level, so a change of binding energy between faces includes that of their potentials, and spectra wouldn't show it as it stands. Members can differ in their site and coverage, and their own records have the known errors."], "members": [{"member": "AlMe3", "note": "1s of C in AlMe3, bonded to 3 H and Al, and to W of the surface; its sort is unchecked against measurements", "r²SCAN": 283.36, "RPBE": 283.44, "PBEsol": 283.48}, {"member": "GaMe3", "note": "1s of C in GaMe3, bonded to 3 H and Ga, and to W of the surface; its sort is unchecked against measurements", "r²SCAN": 283.35, "RPBE": 283.46, "PBEsol": 283.5}], "agreement": {"margin": 0.1, "all methods": {"on_each_member's_sign": {"agree": 2, "disagree": 0}, "on_each_pair's_order": {"agree": 0, "disagree": 0, "too_close_to_tell": 1}}, "RPBE against r²SCAN": {"on_each_member's_sign": {"agree": 2, "disagree": 0}, "on_each_pair's_order": {"agree": 0, "disagree": 0, "too_close_to_tell": 1}, "mean_difference": 0.095, "mean_absolute_difference_as_percent_of_the_mean_size": 0.0, "mean_absolute_difference_in_changes_between_members_as_percent_of_their_mean_size": null}, "PBEsol against r²SCAN": {"on_each_member's_sign": {"agree": 2, "disagree": 0}, "on_each_pair's_order": {"agree": 0, "disagree": 0, "too_close_to_tell": 1}, "mean_difference": 0.135, "mean_absolute_difference_as_percent_of_the_mean_size": 0.0, "mean_absolute_difference_in_changes_between_members_as_percent_of_their_mean_size": null}}}, {"quantity": "shift from the substrate's own line, of a surface atom that the species has changed, in eV", "methods_and_checks": ["Plane-wave PAW DFT in VASP 6.6.1, as the difference of total energies with and without a core hole, corrected on a surface for the hole's periodic images. Each functional takes the same structure, which r²SCAN+rVV10 in our DFT code relaxed, mostly from a learned potential's proposal. Each element's binding energies are tied to one measured line, so the functionals' agreement on their size shows little, and it's their changes between members that test them. The runs have a frozen core, and on our test molecules r²SCAN's 2p shifts of Al, Si, P and S were on average 6 to 7% larger than all-electron PySCF's, by up to 0.6 eV, and some metals' were off by as large a share or more. A small shift whose initial- and final-state parts nearly cancel can be off by a larger one. A member with unlike atoms of an element gives the sort that its note names. Unless the quantity names an element, that atom can be of another element from one member to the next, as the one that binds comes first. Outside metals each face has its own zero, its vacuum level, so a change of binding energy between faces includes that of their potentials, and spectra wouldn't show it as it stands. Members can differ in their site and coverage, and their own records have the known errors."], "members": [{"member": "AlMe3", "note": "4f7/2 of surface W bonded to H and 10 W, and to C and Al of the species; its sort is unchecked against measurements", "r²SCAN": -0.12, "RPBE": -0.12, "PBEsol": -0.11}, {"member": "GaMe3", "note": "4f7/2 of surface W bonded to H and 10 W, and to C and Ga of the species; its sort is unchecked against measurements", "r²SCAN": -0.07, "RPBE": -0.08, "PBEsol": -0.06}], "agreement": {"margin": 0.1, "all methods": {"on_each_member's_sign": {"agree": 1, "disagree": 0, "too_close_to_tell": 1}, "on_each_pair's_order": {"agree": 0, "disagree": 0, "too_close_to_tell": 1}}, "RPBE against r²SCAN": {"on_each_member's_sign": {"agree": 1, "disagree": 0, "too_close_to_tell": 1}, "on_each_pair's_order": {"agree": 0, "disagree": 0, "too_close_to_tell": 1}, "mean_difference": -0.005, "mean_absolute_difference_as_percent_of_the_mean_size": null, "mean_absolute_difference_in_changes_between_members_as_percent_of_their_mean_size": null}, "PBEsol against r²SCAN": {"on_each_member's_sign": {"agree": 1, "disagree": 0, "too_close_to_tell": 1}, "on_each_pair's_order": {"agree": 0, "disagree": 0, "too_close_to_tell": 1}, "mean_difference": 0.01, "mean_absolute_difference_as_percent_of_the_mean_size": null, "mean_absolute_difference_in_changes_between_members_as_percent_of_their_mean_size": null}}}]}